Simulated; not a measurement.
{"formula": "Mg2VO4", "space_group": "I4_1/amd", "property": "relaxed structure and formation energy", "method": {"name": "r²SCAN+U (U = 1 eV on V)", "program": "dft", "known_error": "On oxides and halides with a U in our tests, it missed measured formation enthalpies by 0.03 eV per atom and volumes by 1% on average. Its competing phases and elements may have used any of our builds. Put on one zero, their energies agreed within 0.13 meV per atom in nine of ten, but about one magnetic run in fifty ended in another state."}, "notes": ["A learned potential took the relaxation's first steps, and DFT finished it. No distortion of lower symmetry was looked for, except any that an order of spins or orbitals brings, so the crystal may be unstable against one.", "The hull is built from a list of measured and predicted phases of these elements, in the same method. Most of those were relaxed by a learned potential and then loosely by DFT, which in a few left the potential's cell as it was.", "The energies of the metals with a U, and of O₂, F₂ and Cl₂, each have a shift that is fitted to measured formation enthalpies.", "The formation energy is relative to hcp Mg, V's fitted energy and O₂'s fitted energy.", "A real form can lie above another if it is made at high pressure or temperature. DFT can also misrank two forms, as r²SCAN puts rutile above anatase, and hcp Co above bcc.", "In our tests on six oxides and oxyhalides of Ti or V with one d electron, the gap in r²SCAN with a U was 0.1 to 0.7 eV too narrow in three, but about 0.8 too wide in the three whose measured gaps are only 0.1 to 0.2 eV.", "r²SCAN+U can choose the wrong magnetic order, or give one to a crystal that really has none.", "A U can give moments to a compound with one d electron that really has none, as it does the metal SrVO₃, and VO₂, whose ions really pair."], "caution": "Some of these results are doubtful; see the notes after them.", "structure": {"origin_choice": 2, "cell": {"a": 5.84, "c": 8.467}, "sites": [["Mg", "8c", 0, 0, 0], ["V", "4b", 0, 0.25, 0.375], ["O", "16h", 0, 0.0018, 0.2454]], "relaxed_in": "r²SCAN+U (U = 1 eV on V)", "before_relaxation": {"source": "a calculated one from the Materials Project", "space_group": "I4_1/amd", "origin_choice": 2, "cell": {"a": 5.928, "c": 8.576}, "sites": [["Mg", "8c", 0, 0, 0], ["V", "4b", 0, 0.25, 0.375], ["O", "16h", 0, 0.0009, 0.2447]]}}, "values": {"formation_energy_eV_per_atom": -2.791, "energy_above_hull_meV_per_atom": 43, "band_gap_eV": 0.7, "gap_is_direct": false, "least_direct_gap_eV": 0.72, "density_g_per_cm3": 3.76, "volume_Å3_per_atom": 10.31, "magnetic_order": "ferromagnetic", "kind_of_order_is_decided_in_this_method": false, "net_moment_μB_per_formula_unit": 1.0, "dimensions_of_bonding": 3, "is_polar": false, "nearest_neighbours_Å": {"V–O": 1.82, "Mg–O": 2.07}, "neighbours": {"Mg": "6 O (4 at 2.07 and 2 at 2.08 Å) [MgO₆ octahedron]", "V": "4 O at 1.82 Å [VO₄ tetrahedron]", "O": "1 V at 1.82 Å and 3 Mg (2 at 2.07 and 1 at 2.08 Å)"}, "shortest_distances_of_other_pairs_Å": {"Mg–Mg": 2.92, "Mg–V": 3.43, "V–V": 3.61}, "lowest_mixture_of_other_formulas": [{"formula": "MgVO3", "space_group": "Cmcm", "share_of_atoms": 0.714, "formation_energy_eV_per_atom": -2.749, "structure_is_from": "the Materials Project"}, {"formula": "MgO", "space_group": "Fm-3m", "share_of_atoms": 0.286, "formation_energy_eV_per_atom": -3.047, "structure_is_from": "the Materials Project"}], "energy_above_that_mixture_meV_per_atom": 43}, "measured": ["Measured on Mg2VO4 (spinel, Fd-3m): density 3.66 g/cm³ (X-ray density)."], "notes_on_the_results": {"notes": ["The lowest orders that were compared lie within 1 meV per magnetic atom of each other, so in this method the crystal would order only below about 10 K, if at all, unless other pairs of spins couple more strongly.", "Through its 6 O, Mg shares edges with 6 Mg, and corners with 6 V. Through its 4 O, V shares corners with 12 Mg.", "Another structure of this formula, one built by analogy in space group Imma, lies 29 meV per atom below the crystal. That structure has a formation energy of −2.820 eV per atom and 10.5 Å³ per atom, and is listed with 14 atoms in its primitive cell. On its own mesh of k-points, that structure's gap is 1.4 eV in r²SCAN+U (a full calculation may find another magnetic order, and a gap that differs by about 1 eV).", "The relaxed crystal is itself among the listed phases, one from the Materials Project, and the Materials Project or the COD lists a sample in its space group.", "The magnetic order is undecided, since the lowest states are too close to rank with confidence.", "The gap depends on the order: in r²SCAN+U and on the same k-points, another state, with opposed spins and no net moment, has a gap that is 0.11 eV wider.", "Occupations of the d shells' natural orbitals, out of 1 for each spin, with U = 1 eV on V: V, majority 0.99, 0.30 × 2, 0.25, 0.24 and minority 0.26 × 2, 0.24, 0.19, 0.14.", "The electrons with a U may settle in several states, and this is the lowest that a search found in this cell.", "The band gap is indirect, from a point near k = (0, 0, 0.81) to a point near k = (0, 0, 0.48). At their nearest, the two edges' k-points lie 0.24 Å⁻¹ apart. Both edges of the gap belong to the majority spin. The least direct gap within one spin lies at a point near k = (0, 0, 0.73). Here k is in the reciprocal axes of the conventional cell."]}, "run_times": {"relaxation_and_ground_state": ["r²SCAN+U single point, 11 runs: from 5 s (14 atoms, 5×5×5 k-mesh, light settings) to 36 s (28 atoms, 64 k-points, spin-polarised, light settings) on 4 vCPUs, summing to 2.2 min.", "r²SCAN+U single point, 2 runs (28 atoms, 64 k-points, spin-polarised, light settings): 10 to 11 s each on 16 vCPUs (AMD EPYC).", "r²SCAN+U search for the lowest filling of the orbitals, 2 runs (14 atoms, 16 k-points, spin-polarised, light settings): 5 to 12 s each on 4 vCPUs.", "r²SCAN+U relaxation, 3 runs (14 atoms, spin-polarised): from 15 s (5×5×5 k-mesh, 7 steps) to 40 s (7×7×7 k-mesh, 2 steps) on 4 vCPUs, summing to 84 s.", "r²SCAN+U single point with band energies, 3 runs (14 atoms, 7×7×7 k-mesh, spin-polarised): from 17 s (bands at 6 k-points) to 1.9 min (bands at 96 k-points) on 4 vCPUs, summing to 2.5 min.", "Together these used 31 vCPU-minutes."]}}